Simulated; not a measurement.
{"formula": "Cu2SiS3", "space_group": "Cc", "property": "electronic permittivity and Born charges", "method": {"name": "HSE06 perturbation theory, with the ions held, on the structure from r²SCAN", "program": "dft", "known_error": "In our tests of HSE06 on 19 crystals without moments, the electronic permittivity was typically 2% from the measured one, and at worst 35% too low."}, "notes": ["The indices and the reflectance, at normal incidence, hold well below the gap and above the vibrations, and the polarisability is by Clausius and Mossotti's relation. A single permittivity is a mean over directions, and the single index and the reflectance follow from the mean electronic permittivity. The principal indices are listed lowest first, and the birefringence is their spread.", "Tensors have x along a and y in the plane of a and b, and a Born tensor is that of the atom at its site's listed position, with a row for each direction of the field. An element's sites are numbered in the structure's order.", "The structure's stability wasn't tested in HSE06.", "The remaining notes are on the crystal's structure and ground state.", "r²SCAN puts Cu's and Ag's filled d levels too high, so such a compound's gap is typically 0.6 to 1.1 eV too narrow, and can close."], "values": {"electronic_permittivity": 6.69, "refractive_index": 2.59, "principal_refractive_indices": [2.565, 2.585, 2.607], "birefringence": 0.042, "reflectance_below_the_gap": 0.196, "electronic_polarisability_Å3_per_formula_unit": 16.3, "electronic_permittivity_tensor": [[6.6, 0, -0.06], [0, 6.68, 0], [-0.06, 0, 6.78]], "born_charges_e": [{"site": "Cu1", "mean": 0.69, "tensor": [[0.56, -0.04, 0.07], [0.09, 0.79, 0.01], [0.01, -0.02, 0.72]]}, {"site": "Cu2", "mean": 0.7, "tensor": [[0.78, -0.03, 0.01], [0.07, 0.61, 0.02], [0.01, -0.14, 0.71]]}, {"site": "Si", "mean": 3.09, "tensor": [[3.14, 0.11, -0.18], [0.01, 3.0, -0.32], [-0.19, 0.1, 3.12]]}, {"site": "S1", "mean": -1.44, "tensor": [[-2.05, 0.01, -0.33], [0.04, -1.09, 0.01], [-0.35, -0.02, -1.17]]}, {"site": "S2", "mean": -1.43, "tensor": [[-1.4, 0.47, 0.19], [0.43, -1.79, -0.33], [0.21, -0.17, -1.11]]}, {"site": "S3", "mean": -1.61, "tensor": [[-1.03, 0.47, 0.25], [0.42, -1.53, -0.64], [0.31, -0.63, -2.27]]}]}, "structure": {"cell": {"a": 6.308, "b": 11.102, "c": 6.288, "beta": 108.31}, "sites": [["Cu", "4a", 0, 0.0875, 0], ["Cu", "4a", 0.0003, 0.2551, 0.4978], ["Si", "4a", 0.0216, 0.4152, 0.0203], ["S", "4a", 0.3716, 0.4158, 0.117], ["S", "4a", 0.3824, 0.2387, 0.6178], ["S", "4a", 0.3868, 0.0757, 0.1448]], "relaxed_in": "r²SCAN", "starting_structure": "a calculated one from the Materials Project"}, "ground_state": {"method": "r²SCAN", "program": "dft", "energy_above_hull_meV_per_atom": 6, "magnetic_order": "none"}, "run_times": {"this_property": ["HSE06 single point (12 atoms, 3×3×3 k-mesh): 83 s on 16 vCPUs (AMD EPYC).", "HSE06 DFPT permittivity and Born charges with their ground state (12 atoms, 3×3×3 k-mesh, 4×4×4 k-mesh for the field's response in a reduced basis, 2×2×2 k-mesh for the exact exchange in that response): 14 min on 32 vCPUs (Intel Xeon).", "Together these used 7.7 vCPU-hours."]}}